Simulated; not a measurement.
{"formula": "Y2Ge2O7", "space_group": "Fd-3m", "property": "large polarons", "method": {"name": "r²SCAN, by Fröhlich's model and Feynman's solution of it, from the band masses, the Born charges and the vibrations at Γ", "program": "dft", "known_error": "In our tests on six simple semiconductors and halides, the electrons' coupling lay within 20% of the value that follows from measurements in five (listed by Devreese, arXiv:cond-mat/0004497) and was half of it in CuCl (whose measured phonon we took from memory), and holes, edges of d or f bands and compounds of Pb, Bi or Po weren't tested."}, "notes": ["Masses are in electron masses, at the polar phonons' energy from each band edge, and α is the Fröhlich coupling. The model leaves out short-range forces, which can trap a carrier whatever its α.", "Here k is in the reciprocal vectors of the cell that is given.", "The remaining notes are on the crystal's structure and ground state.", "The gap in r²SCAN is typically 20 to 30% too narrow, by our tests."], "values": {"electron_frohlich_coupling": 1.5, "electron_polaron_binding_meV": 113, "electron_polaron_mass_m_e": 0.46, "hole_frohlich_coupling": null, "hole_polaron_binding_meV": null, "hole_polaron_mass_m_e": null, "mean_longitudinal_polar_phonon_meV": 74}, "structure": {"origin_choice": 2, "cell": {"a": 9.915}, "sites": [["Y", "16c", 0, 0, 0], ["Ge", "16d", 0.5, 0.5, 0.5], ["O", "8a", 0.125, 0.125, 0.125], ["O", "48f", 0.4236, 0.125, 0.125]], "relaxed_in": "r²SCAN", "starting_structure": "a calculated one from the Materials Project"}, "ground_state": {"method": "r²SCAN", "program": "dft", "energy_above_hull_meV_per_atom": 0, "magnetic_order": "none"}, "notes_on_the_results": {"notes": ["ε∞ is 4.08 and ε₀ is 16.7, and 1/ε∞ − 1/ε₀, as a mean over directions, is 0.185. The longitudinal polar modes that screen most lie between 38 and 88 meV.", "Electrons, at Γ: the conductivity mass is 0.35, and α uses ⟨√m⟩² = 0.34. Summed over the polar modes, α is 1.50, and with a mean phonon of 74 meV the length √(ħ/2mω) is 12.2 Å. The polaron is bound by 113 meV, and its mass is 0.46.", "Holes, at a point near k = (0.67, 0.67, 0): the conductivity mass is 2.9, and α uses ⟨√m⟩² = 3.2. Summed over the polar modes, α is 4.54, and with a mean phonon of 74 meV the length √(ħ/2mω) is 4.0 Å. The polaron is bound by 359 meV, and its mass is 16. With the band's anisotropy, the coupling adds to the polaron's mass, to first order, as α = 6.36 would in a round band. By direction and band, the masses run from about 1.1 to 20 or more, so one mass stands for them only roughly. The polaron's mass is unsure, since at so strong a coupling it rises steeply with any error in α, and the carrier may trap itself. None of these numbers for the holes counts as a value, since in some directions their band turns back short of the energy at which its mass is fitted, so that the fitted masses jump from one direction to the next.", "Each band within 0.12 eV of an edge is calculated out to 0.4 Å⁻¹ from it, and interpolated smoothly between the calculated directions. The conductivity mass is from the carriers' mean squared speed in those bands, by Boltzmann's weights. Their kT is set to two fifths of the phonons' energy, so that a parabolic band's current would be carried at that energy.", "For the coupling and the range of masses, a band is taken as a parabola in each direction, which understates α and the polaron's mass where it flattens further out. Where it doesn't reach the phonons' energy, the parabola is fitted where it comes nearest to that, and is rough. In the coupling, a split-off band counts by its Boltzmann factor at 300 K, or is left out if it's over 0.04 eV away and flat in some direction. A polaron's mass is the conductivity mass times the factor that Feynman's whole solution gives for the ellipsoid that best fits its band."]}, "run_times": {"this_property": ["r²SCAN DFPT Γ-point phonons, permittivity and Born charges with their ground state (22 atoms, 4×4×4 k-mesh, further k-points of its own for the field's response): 7.3 min on 4 vCPUs (AMD EPYC 7R43).", "r²SCAN single point with band energies, 2 runs (22 atoms, 4×4×4 k-mesh): 8 s (bands at 49 k-points) and 20 s (bands at 99 k-points) on 16 vCPUs (AMD EPYC).", "r²SCAN single point with band energies (22 atoms, 4×4×4 k-mesh, bands at 4 k-points): 7 s on 4 vCPUs (AMD EPYC).", "Together these used 37 vCPU-minutes."]}}